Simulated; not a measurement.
{"formula": "TiVB", "space_group": "Cmcm", "property": "electric field gradients and quadrupole couplings", "method": {"name": "r²SCAN", "program": "dft", "known_error": "In our tests on 74 crystals, none a known magnet or with a U, 83 quadrupole couplings lay typically 10% from the measured ones, but small ones can be far off, and in four salts with nearly degenerate d orbitals Fe's Mössbauer splittings were mostly 1.6 to 3 times too large."}, "notes": ["The gradients are for atoms at rest. Vzz is the tensor's principal value of largest size. A coupling is the size of eQVzz/h, for the isotope's tabulated quadrupole moment Q (Stone, IAEA, INDC(NDS)-0833, 2021).", "The gradients are those of the magnetic state, whose order, uneven filling of the orbitals or slight distortion can give a site a gradient or an asymmetry that the structure's symmetry forbids. Where it makes a site's atoms differ, the largest is given. An NQR line leaves out the hyperfine field of that order, which would split it.", "The remaining notes are on the crystal's structure and ground state.", "r²SCAN can give a metal moments that are too large, or that the real one lacks, and can choose the wrong order."], "caution": "Some of these results are doubtful; see the notes after them.", "values": {"sites": {"Ti": {"Vzz_1e21_V_per_m2": 0.91, "asymmetry": 0.94, "isotope": "49Ti", "quadrupole_coupling_size_MHz": 5.43, "highest_NQR_line_MHz": 1.05}, "V": {"Vzz_1e21_V_per_m2": -0.95, "asymmetry": 0.93, "isotope": "51V", "quadrupole_coupling_size_MHz": 1.19, "highest_NQR_line_MHz": 0.232}, "B": {"Vzz_1e21_V_per_m2": 0.03}}}, "structure": {"cell": {"a": 3.215, "b": 14.563, "c": 3.044}, "sites": [["Ti", "4c", 0, 0.086, 0.25], ["V", "4c", 0, 0.2984, 0.25], ["B", "4c", 0, 0.4676, 0.25]], "relaxed_in": "r²SCAN", "starting_structure": "a calculated one from the Alexandria database"}, "ground_state": {"method": "r²SCAN", "program": "dft", "energy_above_hull_meV_per_atom": 63, "magnetic_order": "antiferromagnetic"}, "notes_on_the_results": {"notes": ["By Löwdin's projections, B's p orbital along the axis of Vzz holds 0.98 electrons, and the two across it 0.91 each on average. These counts move charge from anions to cations, so they compare only between sites with like neighbours, and to about 0.03 electron. In our tests an imbalance of under 0.2 electron followed the gradient poorly.", "At Ti and V, a coarser mesh of k-points may change the gradient by up to a quarter, or by 0.04 × 10²¹ V/m² where it is small.", "At B the asymmetry comes out as 0.84, with Vzz along b, and 11B's coupling and highest NQR line as 0.028 and 0.016 MHz. Only Vzz is given as a value, and it shows only that the gradient is near zero, since in a metal so small a one may be mostly the k-mesh's noise.", "Where the asymmetry is near 1, Vzz's sign and axis say little."]}, "run_times": {"this_property": ["r²SCAN single point with electric field gradients, 2 runs (12 atoms, spin-polarised): 59 s (660 k-points) and 82 s (1,470 k-points) on 16 vCPUs (AMD EPYC).", "r²SCAN single point (12 atoms, 660 k-points, spin-polarised): 56 s on 16 vCPUs (AMD EPYC).", "Together these used 53 vCPU-minutes."]}}